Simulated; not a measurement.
{"subject": "Segregation of Mo in place of Al to the Σ3 (112)[1-10] symmetric tilt boundary of RuAl (CsCl type)", "series": ["Guests in place of Al at the Σ3 (112)[1-10] symmetric tilt boundary of RuAl (CsCl type), in which the guest changes", "Mo in place of Al at the grain boundaries of RuAl (CsCl type), in which the boundary changes"], "method": "Plane-wave PAW r²SCAN, at a cutoff of 450 eV, with no spin–orbit coupling, zero-point energy or entropy. The periodic cell has 176 sites and one guest for every 0.87 nm² of the boundary, 9.9 Å from its images. Its size is fixed, and its second boundary, whose atoms are held, is 13.5 Å away. The learned potential PET-MAD proposed forms at the boundary from 30 starts. r²SCAN relaxed 3 of those forms, mostly the likeliest to be lowest. The perfect crystal, in a cell of 128 sites, was searched likewise. Throughout, the perfect crystal included, the guest replaces one Al atom. It may prefer another sort of site, which isn't compared here. A guest beside a vacancy wasn't tried, and a large one may lie lower there. Relaxations ran to 0.015 eV/Å, looser than the program's default, on 4 k-points with a Gaussian smearing of 0.25 eV. Each energy is a single point on 24 k-points, at a smearing of 0.15 eV, with a search for lower electronic states, extrapolated to no smearing. In those the program solves a few k-points and interpolates to the rest, which isn't its default, and the search's trials take a coarser mesh. The other cells' meshes are about as dense. The other methods are such single points on r²SCAN's lowest structures, scaled to their own volume of RuAl: PBEsol (360 eV, lengths × 0.9975) and RPBE (360 eV, lengths × 1.0131). Neighbours are an element's atoms up to 1.25 times as far as its nearest. A segregation energy is a form's energy less that of the guest's lowest form in the perfect crystal, so a negative one means that the boundary binds it. Whether the guest would dissolve or precipitate isn't tested.", "known_errors": "In our tests on 6 cases in conducting compounds, twice the area moved the lowest segregation energy by 0.03 eV on average (3% of the mean size, and at most 0.05 eV), and the change in the work of separation by 0.02 eV on average (2% of the mean size, and at most 0.03 eV). Harder searches on other potentials found a form over 0.05 eV lower, in the bulk or at the boundary, in 1 of 20 random cases, and on the faces in 1 of 20. The wider cells were of NiAl, RuAl and TiN, the searches were in those, ZrN and TaN, and neither had a silicide or an antisite.", "lab_check": "Too few measurements could be compared to pass or fail our segregation energies in conducting compounds. Against the only one, a loosely measured free energy in NiAl, r²SCAN bound the guest too strongly, by 438% of the measured size.", "clean_boundary": {"method": "r²SCAN", "crystal": "CsCl type", "sigma": 3, "disorientation_deg": 60.0, "energy_J_m2": 0.633, "excess_volume_A": 0.14, "work_of_separation_J_m2": 4.86, "roomiest_hole_radius_A": 1.87, "roomiest_hole_radius_in_the_bulk_A": 1.67, "repeat_in_coincidence_cells": 1, "found_by": "A search of 1,492 trials on interatomic potentials, ranked by the learned PET-MAD, varied the grains' slide, the boundary's number of atoms and its repeat, at the crystal's composition. r²SCAN relaxed the lowest candidates, and this is the lowest of those that ended soundly, or the simplest that ties with it."}, "doubts": ["Some of these results are doubtful; see the notes after them."], "in_the_perfect_crystal": [{"form": "in place of Al", "r²SCAN": {"site_without_the_guest": {"neighbours": "8 Ru at a mean 2.58 Å and 6 Al at a mean 2.98 Å", "Voronoi_volume_A3": 13.3}, "guest_to_neighbours_A": {"Ru": [2.59, 2.59, 2.59, 2.59, 2.59, 2.59, 2.59, 2.59], "Al": [3.0, 3.0, 3.0, 3.0, 3.0, 3.01]}, "guest_Voronoi_volume_A3": 13.4, "largest_move_of_the_host_A": 0.03, "guest_Bader_charge_e": 0.9}}], "at_the_boundary": [{"form": "in place of Al, on the plane (the roomiest site)", "such_places_per_nm2": 4.59, "r²SCAN": {"site_without_the_guest": {"neighbours": "8 Ru at a mean 2.61 Å and 6 Al at a mean 3.04 Å", "Voronoi_volume_A3": 13.8}, "guest_to_neighbours_A": {"Ru": [2.52, 2.57, 2.61, 2.61, 2.63, 2.63, 2.63, 2.63], "Al": [3.01, 3.01, 3.01, 3.01, 3.11, 3.11]}, "guest_Voronoi_volume_A3": 13.8, "largest_move_of_the_host_A": 0.08, "guest_Bader_charge_e": 0.84, "segregation_energy_eV": -0.44}}, {"form": "in place of Al, 2.5 Å from the plane (the tightest site)", "such_places_per_nm2": 9.18, "r²SCAN": {"site_without_the_guest": {"neighbours": "8 Ru at a mean 2.59 Å and 6 Al at a mean 3.00 Å", "Voronoi_volume_A3": 13.4}, "guest_to_neighbours_A": {"Ru": [2.57, 2.58, 2.59, 2.59, 2.6, 2.61, 2.61, 2.65], "Al": [2.98, 2.99, 2.99, 3.01, 3.01, 3.09]}, "guest_Voronoi_volume_A3": 13.5, "largest_move_of_the_host_A": 0.04, "guest_Bader_charge_e": 0.88, "segregation_energy_eV": 0.09}}, {"form": "in place of Al, 1.4 Å from the plane", "such_places_per_nm2": 9.18, "r²SCAN": {"site_without_the_guest": {"neighbours": "7 Ru at a mean 2.59 Å and 6 Al at a mean 2.92 Å", "Voronoi_volume_A3": 13.7}, "guest_to_neighbours_A": {"Ru": [2.51, 2.56, 2.56, 2.57, 2.59, 2.67, 2.68], "Al": [2.75, 2.95, 2.99, 2.99, 2.99, 2.99]}, "guest_Voronoi_volume_A3": 13.8, "largest_move_of_the_host_A": 0.05, "guest_Bader_charge_e": 0.72, "segregation_energy_eV": 0.24}}], "lowest_form": {"segregation_energy_eV": {"r²SCAN": -0.44, "PBEsol": -0.54, "RPBE": -0.47}, "agreement": "The methods agree on the sign. In r²SCAN, PBEsol and RPBE the boundary binds the guest. They span 0.10 eV, or 19% of the largest."}, "cohesion": {"method": "The cell is parted at the weakest cut that was found for the clean boundary (others may be as weak) by 13 Å of vacuum, with a dipole correction, and relaxed. The change in the work of separation is the guest's energy on the faces less that in its lowest form at the boundary (Rice and Wang's measure), so a positive one strengthens it and a negative one embrittles it. This is ideal brittle parting, with no plasticity, and it matters only as far as the guest gathers there. r²SCAN relaxed 3 of the potential's forms on the faces.", "lab_check": "Too few measurements could be compared to pass or fail our changes to cohesion in conducting compounds. r²SCAN had the right sign for 0 of 2 guests that mechanical tests find to strengthen NiAl's boundaries, or for 2 of 2 with the guest left where the cut finds it. No other compound was checked.", "doubts": ["Some of these results are doubtful; see the notes after them."], "with_the_guest_in_its_lowest_form_on_or_just_under_either_face": {"form": "in place of Al, 2.3 Å beneath the outermost plane of a face that ends in Al and Ru", "r²SCAN": {"site_without_the_guest": {"neighbours": "8 Ru at a mean 2.58 Å and 6 Al at a mean 2.99 Å", "Voronoi_volume_A3": 13.2}, "guest_to_neighbours_A": {"Ru": [2.46, 2.59, 2.59, 2.59, 2.6, 2.63, 2.63, 2.64], "Al": [2.95, 2.98, 2.98, 3.01, 3.01, 3.02]}, "guest_Voronoi_volume_A3": 13.4, "largest_move_of_the_host_A": 0.08, "guest_Bader_charge_e": 0.92, "change_in_work_function_eV": -0.03, "segregation_energy_eV": 0.02}, "change_in_work_of_separation_eV_per_guest": {"r²SCAN": 0.46, "PBEsol": 0.48, "RPBE": 0.41}, "at_this_coverage": {"r²SCAN": {"J_m2": 0.08, "percent_of_the_clean_work": 1.7}}, "agreement": "The methods agree on the sign. In r²SCAN, PBEsol and RPBE it raises the work of separation of the boundary. They span 0.07 eV, or 15% of the largest."}, "with_the_guest_left_where_that_cut_finds_it": {"form": "in place of Al, in the outermost plane of a face that ends in Al and Ru", "r²SCAN": {"site_without_the_guest": {"neighbours": "5 Ru at a mean 2.56 Å and 3 Al at a mean 2.91 Å"}, "guest_to_neighbours_A": {"Ru": [2.41, 2.47, 2.51, 2.51, 2.62], "Al": [2.9, 2.9, 2.97]}, "largest_move_of_the_host_A": 0.11, "guest_Bader_charge_e": 0.56, "change_in_work_function_eV": -0.04, "segregation_energy_eV": 0.6}, "change_in_work_of_separation_eV_per_guest": {"r²SCAN": 1.05, "PBEsol": 1.02, "RPBE": 0.87}, "at_this_coverage": {"r²SCAN": {"J_m2": 0.19, "percent_of_the_clean_work": 4.0}}, "agreement": "The methods agree on the sign. In r²SCAN, PBEsol and RPBE it raises the work of this parting, which isn't the easiest. They span 0.18 eV, or 17% of the largest."}, "notes_on_the_results": {"doubts": ["In r²SCAN, on the faces, the cell without the guest is magnetic, which may be an artefact."]}}, "structure": {"about": "The lowest form at the boundary, relaxed in r²SCAN, in Å, from the guest outwards. The boundary is normal to z.", "cell": [[8.437, 5.167, 0.0], [-8.437, 5.167, 0.0], [0.0, 0.0, 27.069]], "atoms": "Mo 0.00 0.00 0.00; Ru 0.00 -2.52 0.00; Ru 0.00 2.57 0.00; Ru 0.00 -0.79 -2.49; Ru 0.00 -0.79 2.49; Ru 2.08 0.95 -1.29; Ru 2.08 0.96 1.29; Ru -2.09 0.95 -1.29; Ru -2.09 0.95 1.29; Al 2.12 -1.65 1.36; Al 2.12 -1.65 -1.36; Al -2.13 -1.65 1.36; Al -2.13 -1.65 -1.36; Al 0.00 1.81 -2.53; Al 0.00 1.81 2.53; Al 4.19 -0.02 0.00; Al -4.20 -0.02 0.00; Al 0.00 -3.37 2.52; Al 0.00 -3.37 -2.52; Al 2.11 0.05 -3.75; Al -2.11 0.05 -3.75; Al 2.11 0.05 3.75; Al -2.11 0.05 3.75; Al 2.12 3.52 -1.36; Al -2.12 3.52 -1.36; Al -2.12 3.52 1.36; Al 2.12 3.53 1.36; Ru 4.19 2.56 0.00; Ru -4.19 2.56 0.00; Ru 4.22 -0.75 -2.46; Ru 4.22 -0.75 2.46; Ru -4.22 -0.75 2.46; Ru -4.22 -0.75 -2.46; Ru 2.10 -2.53 3.74; Ru 2.10 -2.53 -3.74; Ru -2.10 -2.53 3.74; Ru -2.10 -2.53 -3.74; Ru 0.00 0.92 -4.94; Ru 0.00 0.92 4.94; Ru 0.00 4.40 -2.45; Ru 2.11 2.64 -3.74; Ru -2.11 2.64 -3.74; Ru 0.00 4.40 2.45; Ru 2.11 2.64 3.74; Ru -2.11 2.64 3.74; Al 0.00 -5.16 0.00; Al 0.00 -1.66 -4.96; Al 0.00 -1.66 4.97; Al 4.23 1.83 -2.53; Al -4.23 1.83 -2.53; Al 4.23 1.84 2.53; Al -4.23 1.84 2.53; Al 0.00 3.51 -4.92; Al 0.00 3.52 4.93; Ru 0.00 -4.25 4.94; Ru 0.00 -4.25 -4.94; Ru 6.32 0.96 1.26; Ru 6.32 0.96 -1.26; Ru -6.33 0.96 -1.26; Ru -6.33 0.96 1.26; Ru 4.22 0.92 -4.94; Ru -4.22 0.93 -4.94; Ru 4.22 0.93 4.94; Ru -4.22 0.93 4.94; Ru 2.11 -0.82 -6.17; Ru -2.11 -0.82 -6.18; Ru 2.11 -0.82 6.18; Ru -2.12 -0.82 6.18; Al 4.22 -1.65 4.92; Al 4.22 -1.65 -4.92; Al -4.22 -1.65 -4.92; Al -4.22 -1.65 4.92; Al 2.11 1.77 -6.17; Al -2.11 1.77 -6.17; Al 2.11 1.77 6.17; Al -2.11 1.77 6.17; Al 6.33 0.05 -3.75; Al 2.11 -3.40 -6.17; Al -6.33 0.05 -3.75; Al -6.33 0.05 3.75; Al -2.11 -3.40 -6.17; Al 6.33 0.05 3.75; Al 2.11 -3.40 6.18; Al -2.11 -3.40 6.18; Al 0.00 0.07 -7.37; Al 0.00 0.07 7.37; Ru 0.00 -2.52 -7.38; Ru 0.00 -2.52 7.38; Ru 0.00 2.65 -7.37; Ru 0.00 2.65 7.37; Al 4.22 0.07 -7.37; Al 4.22 0.07 7.37; Al -4.22 0.07 -7.37; Al -4.22 0.08 7.37; Ru 4.22 -2.51 -7.37; Ru -4.22 -2.51 -7.37; Ru 4.22 -2.51 7.37; Ru -4.22 -2.51 7.37; Ru 6.32 -0.82 6.17; Ru 6.33 -0.82 -6.17; Ru -6.33 -0.82 -6.17; Ru -6.33 -0.82 6.17; Ru 2.11 0.91 -8.61; Ru -2.11 0.91 -8.61; Ru 2.11 0.91 8.61; Ru -2.11 0.91 8.61; Al 0.00 -5.10 -7.37; Al 0.00 -5.10 7.37; Al 2.11 -1.68 -8.62; Al -2.11 -1.68 -8.62; Al 2.11 -1.68 8.62; Al -2.11 -1.68 8.62; Al 2.11 3.49 -8.62; Al -2.11 3.49 -8.62; Al 2.11 3.49 8.62; Al -2.11 3.49 8.62; Ru 0.00 -0.80 -9.80; Ru 0.00 -0.80 9.80; Al 0.00 1.79 -9.79; Al 0.00 1.79 9.79; Al 0.00 -3.38 -9.80; Al 0.00 -3.38 9.80; Ru 4.22 -0.80 -9.80; Ru -4.22 -0.80 -9.80; Ru 4.22 -0.80 9.80; Ru -4.22 -0.80 9.80; Ru 6.33 0.91 -8.61; Ru 6.33 0.91 8.61; Ru -6.33 0.91 -8.61; Ru -6.33 0.91 8.61; Ru 0.00 4.37 -9.80; Ru 0.00 4.37 9.80; Al 4.22 1.79 -9.79; Al 4.21 1.79 9.79; Al -4.22 1.79 -9.79; Al -4.22 1.79 9.79; Al 2.11 0.02 -11.02; Al -2.11 0.02 -11.02; Al 2.11 0.02 11.02; Al -2.11 0.02 11.02; Ru 2.11 -2.57 -11.08; Ru -2.11 -2.57 -11.08; Ru 2.11 -2.57 11.08; Ru 2.11 2.60 -11.08; Ru -2.11 -2.57 11.08; Ru -2.11 2.59 -11.08; Ru 2.11 2.59 11.08; Ru -2.11 2.59 11.08; Al 0.00 -1.68 -12.17; Al 0.00 -1.68 12.17; Ru 0.00 0.88 -12.28; Ru 0.00 0.88 12.28; Al 0.00 3.49 -12.17; Al 0.00 3.49 12.17; Al 6.33 0.02 -11.02; Al -6.33 0.02 -11.02; Al 6.33 0.02 11.02; Al -6.33 0.02 11.02; Al 4.22 -1.68 -12.17; Al -4.22 -1.68 -12.17; Al 4.22 -1.68 12.17; Al -4.22 -1.68 12.17; Ru 0.00 -4.28 -12.28; Ru 0.00 -4.28 12.28; Ru 4.22 0.88 -12.28; Ru -4.22 0.88 -12.28; Ru 4.22 0.88 12.28; Ru -4.22 0.88 12.28; Ru 2.11 -0.73 -13.53; Ru -2.11 -0.73 -13.53; Al 2.11 1.87 -13.53; Al -2.11 1.87 -13.53; Al 2.11 -3.30 -13.53; Al -2.11 -3.30 -13.53; Ru 6.33 -0.73 -13.53; Ru -6.33 -0.73 -13.53"}, "notes_on_the_results": {"doubts": ["In r²SCAN, at the boundary, the cell without the guest is magnetic, which may be an artefact."]}, "run_times": ["relaxations with the learned potential PET-MAD, which propose the guest's sites, 3 runs (128 to 176 atoms): 43 to 139 s each on 16 vCPUs (AMD EPYC, Intel Xeon).", "r²SCAN relaxation, 7 runs (128 to 176 atoms): 93 to 319 s each on 8 vCPUs (AMD EPYC, Intel Xeon).", "r²SCAN single point, with a search for lower electronic states, in the DFT code (128 atoms): 162 s on 16 vCPUs (AMD EPYC).", "r²SCAN single point, with a search for lower electronic states, in the DFT code, 8 runs (128 to 176 atoms): 30 to 101 s each on one H200.", "PBEsol stresses of the perfect crystal, for its lattice, in the DFT code (2 atoms): 5 s on 16 vCPUs (AMD EPYC).", "PBEsol single point, with a search for lower electronic states, in the DFT code, 7 runs (128 to 176 atoms): 17 to 37 s each on one H200.", "RPBE stresses of the perfect crystal, for its lattice, in the DFT code (2 atoms): 5 s on 16 vCPUs (AMD EPYC).", "RPBE single point, with a search for lower electronic states, in the DFT code, 4 runs (128 to 176 atoms): 17 to 45 s each on one H200.", "RPBE single point, with a search for lower electronic states, in the DFT code, 3 runs (128 to 176 atoms): 21 to 44 s each on one H100.", "r²SCAN single point, with a search for lower electronic states, in the DFT code (176 atoms): 166 s on one H100.", "r²SCAN relaxation, 5 runs (176 atoms): 25 to 36 s each on one H200."]}